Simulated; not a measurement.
{"material": "WB₂ on AlGaN₂(10-10)", "family": "contacts to nitride semiconductors", "design": {"semiconductor": "AlGaN2", "face": "(10-10)", "contact": "WB2"}, "name": "WB₂ on AlGaN₂(10-10)", "semiconductor": "AlGaN2", "semiconductor_face": "(10-10)", "contact": "WB2", "contact_structure": "relaxed from COD 1510852", "contact_space_group": "P6_3/mmc", "spin": "none, so any magnetic order is left out", "terminating_element": null, "segregated_element": null, "method": "Periodic cells of alternating semiconductor and contact, each with two interfaces and its own orientation of the contact, which takes the strain. The learned potential PET-MAD chose each cell's endings and arrangement. Our DFT code then relaxed all but the semiconductor's middle in r²SCAN (PAW, 480 eV). A barrier joins r²SCAN's Fermi level to the bulk's HSE06 band edges through the electrostatic potential in that middle, with spin–orbit coupling in the valence edge. It is the named face's, and the interface energy is the mean of that face's and the opposite one's. The interface energy is against the bulk semiconductor and the strained contact, whose strain energy is the learned potential's, at the chemical potentials given, which are in the middle of any range that is left free, and against the pure element for any added atoms. That with no reservoir has each cell at the potentials that favour it least, of those that the two crystals allow with the difference between the two mixed elements held as given. A relaxation has settled once its forces are under 0.12 eV/Å and the next step promises under 0.03 eV, or once they are under 0.35 eV/Å and two steps have gained under 0.03 eV.", "check_against_measurements": {"summary": "This method failed its comparison with measurements on such contacts. Against published electron barriers of 13 contacts on GaN and AlN, it was 1.16 eV off (root mean square), though studies of n-type and p-type layers differ by more than that among themselves. Within one study, the difference between two contacts was 1.00 eV off, which is worse than the 0.42 eV of predicting none. AlGaN₂, BN, most compounds and interface energies are unchecked. That comparison came before the search was made to favour stoichiometric faces, and a rerun of most of its cases was still worse than predicting none. The calculated gaps of GaN and AlN are 3.15 and 5.61 eV, against a measured 3.43 (Liu et al., MRS Proceedings) and 6.02 (Physical Review B 82, 075208, 2010). So these values are this method's, and aren't known to be a real contact's.", "properties": {}}, "notes": ["with one cell, the barrier is that of the arrangement found, and another search could give a different one", "this face is nonpolar, but the ordered crystal's two sides differ, so the barrier is one side's, and is rough, as the potential's slope in the semiconductor's middle is followed in a straight line to the face", "every interface is clean and at 0 K; the search lets the outer 3 to 4 Å of each crystal mix, which for a reactive metal can take up most or all of the contact, as that may be only 11 Å thick", "the search is short and can miss the lowest arrangement, and the barriers have no image lowering or band bending", "the k-mesh is shifted to leave out the zone's centre, so states at a band's very edge aren't sampled; a negative barrier means that the Fermi level lies in the band, and its size is rough", "VASP supplied the band edges' small steps from the k-mesh to the true extrema, and the spin–orbit shift", "the two mixed elements' chemical potentials differ as the energies of formation of AlN and GaN do, or as nearly as the contact allows", "in choosing the cells, any more or less N than a stoichiometric face has was priced at whichever end of the semiconductor's range of chemical potentials favours it least", "AlGaN₂ is an ordered crystal, which stands for the alloy with equal parts"], "electron_barrier_eV": 1.49, "hole_barrier_eV": 2.69, "hse06_band_gap_eV": 4.18, "interface_energy_J_per_m2": 2.04, "interface_energy_with_no_reservoir_J_per_m2": 2.1, "values_are": "means over the cells", "cells_without_a_result": 0, "barrier_standard_error_eV": 0.27, "barrier_standard_error_is": "from the 0.27 eV by which such a contact's cells usually scatter", "chemical_potentials_against_the_elements_eV": {"Al": -2.6, "Ga": -0.65, "N": -0.65, "W": -0.5, "B": -0.25}, "cells": [{"contact_face": "(0001)", "contact_strains_percent": [4.5, -2.2], "area_angstrom2": 32.1, "formula": "Al16B57Ga18N34W28", "electron_barrier_eV": 1.49, "hole_barrier_eV": 2.69, "interface_energy_J_per_m2": 2.04, "rough_electron_barrier_at_the_opposite_face_eV": 1.74, "k_mesh": [6, 6, 1], "largest_force_eV_per_angstrom": 0.298, "relaxation_settled": true, "thickest_mixed_layer_angstrom": 0.0, "contact_atoms": 85, "contact_atoms_over_3.6_angstrom_from_the_semiconductors": 72, "structure_from_the_learned_potential": {"lattice_angstrom": [[3.145, 5.098, 0.0], [-3.145, 5.098, 0.0], [-0.02, -3.066, 48.239]], "species": ["W", "W", "W", "W", "B", "B", "B", "B", "B", "B", "B", "B", "W", "W", "W", "W", "B", "Ga", "Ga", "N", "N", "Al", "Al", "N", "N", "N", "N", "Ga", "Ga", "Al", "N", "Al", "N", "Ga", "N", "Ga", "N", "Al", "N", "Al", "N", "Ga", "N", "Ga", "N", "Al", "N", "Al", "N", "Ga", "N", "Ga", "N", "Al", "N", "Al", "N", "Ga", "N", "Ga", "N", "Al", "N", "Al", "N", "Ga", "N", "Ga", "N", "Al", "Al", "N", "N", "Ga", "Ga", "N", "N", "N", "N", "Al", "Al", "Ga", "Ga", "N", "N", "B", "B", "B", "B", "B", "B", "B", "B", "W", "W", "W", "W", "B", "B", "B", "B", "B", "B", "B", "B", "W", "W", "W", "W", "B", "B", "B", "B", "B", "B", "B", "B", "W", "W", "W", "W", "B", "B", "B", "B", "B", "B", "B", "B", "W", "W", "W", "W", "B", "B", "B", "B", "B", "B", "B", "B", "W", "W", "W", "W", "B", "B", "B", "B", "B", "B", "B", "B"], "cartesian_positions_angstrom": [[0.004, 7.956, -15.632], [1.574, 5.406, -15.629], [-1.567, 5.406, -15.629], [0.004, 2.861, -15.625], [1.576, 7.084, -14.044], [-1.572, 7.084, -14.044], [0.002, 9.651, -14.036], [0.003, 1.145, -14.03], [0.002, 4.557, -14.017], [-1.56, 3.72, -14.006], [1.565, 3.719, -14.006], [0.002, 6.246, -13.995], [0.001, 7.956, -12.581], [0.001, 2.817, -12.544], [-1.586, 5.408, -12.447], [1.587, 5.41, -12.447], [-0.0, 1.01, -10.825], [1.44, 7.749, -10.447], [-1.444, 7.748, -10.448], [1.812, 5.714, -10.364], [-1.814, 5.713, -10.363], [1.591, 5.098, -8.609], [-1.59, 5.098, -8.609], [-1.576, 3.214, -8.629], [1.575, 3.214, -8.628], [0.0, 5.674, -7.749], [0.0, 0.581, -7.691], [-0.0, 2.534, -7.722], [-0.0, 7.631, -7.708], [0.001, 5.107, -5.898], [-0.0, 3.216, -5.919], [0.001, 0.007, -5.881], [-0.0, 8.305, -5.911], [-1.573, 2.55, -4.994], [1.573, 5.681, -4.994], [1.573, 2.55, -4.994], [-1.573, 5.681, -4.994], [1.573, 5.109, -3.178], [1.573, 3.217, -3.178], [-1.573, 5.109, -3.178], [-1.573, 3.217, -3.178], [0.0, 2.55, -2.27], [0.0, 0.584, -2.27], [0.0, 7.647, -2.27], [0.0, 5.681, -2.27], [0.0, 0.012, -0.454], [0.0, 8.314, -0.454], [0.0, 5.109, -0.454], [0.0, 3.217, -0.454], [1.573, 2.55, 0.454], [-1.573, 5.681, 0.454], [-1.573, 2.55, 0.454], [1.573, 5.681, 0.454], [-1.573, 5.109, 2.27], [-1.573, 3.217, 2.27], [1.573, 5.109, 2.27], [1.573, 3.217, 2.27], [0.0, 7.647, 3.178], [0.0, 5.681, 3.178], [0.0, 2.55, 3.178], [0.0, 0.584, 3.178], [0.0, 5.109, 4.994], [0.0, 3.217, 4.994], [0.0, 0.012, 4.994], [0.0, 8.314, 4.994], [-1.572, 2.55, 5.883], [1.572, 5.685, 5.915], [1.573, 2.55, 5.882], [-1.573, 5.684, 5.915], [1.574, 5.104, 7.724], [-1.572, 5.104, 7.724], [1.573, 3.212, 7.706], [-1.573, 3.212, 7.706], [0.0, 2.539, 8.578], [0.0, 7.637, 8.578], [0.0, 0.579, 8.66], [0.0, 5.677, 8.66], [0.0, 3.212, 10.403], [0.0, 8.31, 10.403], [0.001, 10.189, 10.476], [0.001, 5.092, 10.476], [1.573, 7.664, 11.285], [-1.572, 7.664, 11.285], [-1.572, 5.683, 11.378], [1.573, 5.683, 11.378], [1.571, 5.688, 12.953], [-1.575, 5.688, 12.953], [-1.573, 7.521, 13.406], [1.572, 7.521, 13.406], [-0.001, 8.327, 13.421], [-0.001, 3.23, 13.421], [-0.001, 4.895, 13.488], [-0.001, 9.992, 13.488], [-0.003, 6.588, 14.895], [-0.003, 1.491, 14.895], [1.571, 4.101, 14.956], [-1.574, 4.101, 14.956], [-1.576, 7.432, 16.474], [1.569, 7.432, 16.474], [-0.004, 9.998, 16.508], [-0.004, 4.901, 16.508], [-0.004, 1.516, 17.131], [-1.577, 4.062, 17.156], [1.568, 4.062, 17.156], [-0.004, 6.614, 17.131], [-0.004, 9.992, 18.718], [1.568, 7.439, 18.711], [-1.577, 7.439, 18.711], [-0.004, 4.895, 18.718], [-0.005, 1.484, 20.292], [-1.578, 4.031, 20.292], [1.568, 4.031, 20.292], [-0.005, 6.582, 20.292], [1.568, 5.742, 20.292], [-0.005, 8.289, 20.29], [-0.005, 3.192, 20.29], [-1.578, 5.742, 20.292], [-0.009, 9.991, 21.875], [1.564, 7.442, 21.875], [-1.582, 7.442, 21.875], [-0.009, 4.893, 21.875], [-0.01, 1.515, 23.441], [-1.582, 4.064, 23.441], [1.563, 4.064, 23.441], [-0.01, 6.613, 23.441], [-0.011, 9.99, 24.095], [1.562, 7.441, 24.095], [-1.583, 7.441, 24.095], [-0.011, 4.893, 24.095], [-0.01, 1.518, 25.662], [-1.583, 4.067, 25.662], [1.562, 4.067, 25.662], [-0.01, 6.616, 25.662], [1.561, 5.766, 27.244], [-0.011, 8.315, 27.244], [-0.011, 3.218, 27.245], [-1.584, 5.766, 27.244], [-0.011, 10.025, 27.244], [1.562, 7.476, 27.244], [-1.584, 7.476, 27.244], [-0.011, 4.927, 27.244], [-0.015, 1.517, 28.826], [-1.588, 4.067, 28.826], [1.558, 4.067, 28.826], [-0.015, 6.615, 28.825], [-0.017, 9.989, 30.394], [1.556, 7.441, 30.39], [-1.589, 7.441, 30.391], [-0.017, 4.892, 30.391], [-0.017, 1.51, 31.052], [-1.588, 4.064, 31.055], [1.554, 4.064, 31.055], [-0.017, 6.608, 31.053]]}, "structure_relaxed_in_r2scan": {"lattice_angstrom": [[3.145, 5.098, 0.0], [-3.145, 5.098, 0.0], [-0.005, -3.083, 48.243]], "species": ["W", "W", "W", "W", "B", "B", "B", "B", "B", "B", "B", "B", "W", "W", "W", "W", "B", "Ga", "Ga", "N", "N", "Al", "Al", "N", "N", "N", "N", "Ga", "Ga", "Al", "N", "Al", "N", "Ga", "N", "Ga", "N", "Al", "N", "Al", "N", "Ga", "N", "Ga", "N", "Al", "N", "Al", "N", "Ga", "N", "Ga", "N", "Al", "N", "Al", "N", "Ga", "N", "Ga", "N", "Al", "N", "Al", "N", "Ga", "N", "Ga", "N", "Al", "Al", "N", "N", "Ga", "Ga", "N", "N", "N", "N", "Al", "Al", "Ga", "Ga", "N", "N", "B", "B", "B", "B", "B", "B", "B", "B", "W", "W", "W", "W", "B", "B", "B", "B", "B", "B", "B", "B", "W", "W", "W", "W", "B", "B", "B", "B", "B", "B", "B", "B", "W", "W", "W", "W", "B", "B", "B", "B", "B", "B", "B", "B", "W", "W", "W", "W", "B", "B", "B", "B", "B", "B", "B", "B", "W", "W", "W", "W", "B", "B", "B", "B", "B", "B", "B", "B"], "cartesian_positions_angstrom": [[0.0, 7.973, -15.628], [1.571, 5.42, -15.637], [-1.57, 5.42, -15.637], [0.0, 2.88, -15.631], [1.577, 7.104, -14.054], [-1.576, 7.104, -14.054], [0.0, 9.675, -14.027], [0.0, 1.168, -14.023], [0.0, 4.57, -14.034], [-1.566, 3.728, -14.0], [1.567, 3.728, -14.0], [0.0, 6.264, -14.009], [0.0, 7.959, -12.587], [0.0, 2.837, -12.536], [-1.572, 5.44, -12.493], [1.573, 5.44, -12.493], [0.0, 0.967, -10.786], [1.446, 7.766, -10.467], [-1.446, 7.766, -10.467], [1.817, 5.733, -10.344], [-1.816, 5.733, -10.344], [1.588, 5.101, -8.606], [-1.588, 5.101, -8.606], [-1.576, 3.222, -8.622], [1.576, 3.222, -8.623], [0.0, 5.683, -7.732], [0.0, 0.588, -7.679], [0.0, 2.54, -7.733], [0.0, 7.641, -7.717], [0.0, 5.106, -5.907], [0.0, 3.213, -5.91], [0.0, 0.008, -5.889], [0.0, 8.306, -5.9], [-1.573, 2.55, -4.994], [1.573, 5.681, -4.994], [1.573, 2.55, -4.994], [-1.573, 5.681, -4.994], [1.573, 5.109, -3.178], [1.573, 3.217, -3.178], [-1.573, 5.109, -3.178], [-1.573, 3.217, -3.178], [0.0, 2.55, -2.27], [0.0, 0.584, -2.27], [0.0, 7.647, -2.27], [0.0, 5.681, -2.27], [0.0, 0.012, -0.454], [0.0, 8.314, -0.454], [0.0, 5.109, -0.454], [0.0, 3.217, -0.454], [1.573, 2.55, 0.454], [-1.573, 5.681, 0.454], [-1.573, 2.55, 0.454], [1.573, 5.681, 0.454], [-1.573, 5.109, 2.27], [-1.573, 3.217, 2.27], [1.573, 5.109, 2.27], [1.573, 3.217, 2.27], [0.0, 7.647, 3.178], [0.0, 5.681, 3.178], [0.0, 2.55, 3.178], [0.0, 0.584, 3.178], [0.0, 5.109, 4.994], [0.0, 3.217, 4.994], [0.0, 0.012, 4.994], [0.0, 8.314, 4.994], [-1.573, 2.547, 5.893], [1.573, 5.682, 5.907], [1.573, 2.547, 5.893], [-1.573, 5.682, 5.907], [1.572, 5.099, 7.727], [-1.573, 5.099, 7.727], [1.572, 3.206, 7.703], [-1.573, 3.206, 7.703], [-0.0, 2.536, 8.6], [-0.0, 7.633, 8.6], [-0.0, 0.575, 8.645], [-0.0, 5.673, 8.645], [-0.0, 3.21, 10.397], [-0.0, 8.308, 10.397], [-0.001, 10.187, 10.474], [-0.001, 5.089, 10.474], [1.572, 7.679, 11.324], [-1.573, 7.679, 11.324], [-1.573, 5.678, 11.357], [1.572, 5.678, 11.357], [1.572, 5.708, 12.942], [-1.574, 5.708, 12.942], [-1.575, 7.516, 13.408], [1.571, 7.516, 13.408], [-0.002, 8.332, 13.425], [-0.002, 3.235, 13.425], [-0.002, 4.904, 13.491], [-0.002, 10.002, 13.491], [-0.002, 6.591, 14.905], [-0.002, 1.493, 14.904], [1.571, 4.132, 14.942], [-1.575, 4.132, 14.942], [-1.575, 7.456, 16.48], [1.57, 7.456, 16.48], [-0.002, 10.015, 16.51], [-0.002, 4.917, 16.51], [-0.002, 1.537, 17.106], [-1.575, 4.074, 17.132], [1.57, 4.074, 17.132], [-0.002, 6.635, 17.106], [-0.003, 10.007, 18.72], [1.57, 7.453, 18.716], [-1.575, 7.453, 18.716], [-0.003, 4.91, 18.721], [-0.003, 1.495, 20.288], [-1.576, 4.041, 20.286], [1.57, 4.041, 20.286], [-0.003, 6.592, 20.287], [1.57, 5.749, 20.289], [-0.003, 8.298, 20.29], [-0.003, 3.2, 20.29], [-1.576, 5.749, 20.289], [-0.004, 9.998, 21.882], [1.569, 7.451, 21.882], [-1.576, 7.451, 21.882], [-0.004, 4.9, 21.882], [-0.004, 1.53, 23.444], [-1.576, 4.078, 23.442], [1.569, 4.078, 23.442], [-0.004, 6.627, 23.444], [-0.004, 10.001, 24.099], [1.569, 7.452, 24.097], [-1.577, 7.452, 24.097], [-0.004, 4.903, 24.098], [-0.004, 1.526, 25.659], [-1.576, 4.077, 25.66], [1.567, 4.077, 25.66], [-0.004, 6.626, 25.658], [1.569, 5.78, 27.249], [-0.004, 8.329, 27.248], [-0.004, 3.232, 27.248], [-1.578, 5.78, 27.249], [-0.004, 10.037, 27.247], [1.568, 7.489, 27.245], [-1.577, 7.489, 27.245], [-0.004, 4.941, 27.245], [-0.005, 1.526, 28.83], [-1.575, 4.073, 28.831], [1.566, 4.073, 28.831], [-0.005, 6.621, 28.83], [-0.005, 9.993, 30.393], [1.568, 7.444, 30.393], [-1.578, 7.444, 30.393], [-0.005, 4.895, 30.392], [-0.005, 1.524, 31.05], [-1.577, 4.07, 31.052], [1.567, 4.07, 31.052], [-0.005, 6.621, 31.05]]}}], "notes_on_the_results": {"notes": ["the search could add or remove atoms at the chemical potentials given, as if from a reservoir, and the interface energy includes what that gained; had the two crystals been their only source, with pure elements left over or the alloy's proportions shifted, the same cells would give 2.10 J/m², or less if those elements reacted in turn"]}, "run_times": ["structure search with the learned potential PET-MAD (153 atoms): 765 s on 16 vCPUs (Intel Xeon).", "r²SCAN relaxation in our DFT code (153 atoms): 451 s on 16 vCPUs (Intel Xeon).", "r²SCAN single point in our DFT code (153 atoms): 1,758 s on 16 vCPUs (Intel Xeon)."]}